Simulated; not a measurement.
{"formula": "La3UO6Cl3", "space_group": "P6_3/m", "property": "Bader charges", "method": {"name": "r²SCAN, with Bader's analysis of the density", "program": "our DFT code", "known_error": "In our tests on over 100 crystals, our DFT code's and VASP's mean charges of an element differed by 0.01 e in the median, and by about 0.3 e at most, in perchlorates, where our DFT code's match a calculation with all the electrons."}, "notes": ["A Bader charge is not an oxidation state: in a salt it's usually smaller, and in an alloy it also counts how the atoms share the space.", "Our own script averages the atoms' charges, and gives any maximum of the density on a bond between two like atoms of a non-metal or metalloid to those atoms.", "The values leave out spin–orbit coupling.", "The remaining notes are on the crystal's structure and ground state.", "Where empty 5f levels set the gap, that in r²SCAN can be far narrower than a hybrid functional's, and we haven't tested it against measurement.", "With spin–orbit coupling a gap in r²SCAN is usually too narrow, so it needn't be nearer the real one than the gap without."], "structure": {"cell": {"a": 9.564, "c": 5.632}, "sites": [["La", "6h", 0.405, 0.0898, 0.25], ["U", "2c", "1/3", "2/3", 0.25], ["O", "12i", 0.1531, 0.5193, 0.0095], ["Cl", "6h", 0.0578, 0.8075, 0.25]], "relaxed_in": "r²SCAN", "starting_structure": "a calculated one from the Materials Project"}, "values": {"mean_charges_e": {"La": 2.2, "U": 2.91, "O": -1.21, "Cl": -0.75}, "mean_basin_volumes_Å3": {"La": 18.3, "U": 14.1, "O": 12.4, "Cl": 26.5}}, "ground_state": {"method": "r²SCAN", "program": "our DFT code", "energy_above_hull_meV_per_atom": 0, "magnetic_order": "none"}, "run_times": {"this_property": ["Our DFT code, r²SCAN single point with Bader charges (26 atoms, 112 k-points): 11 s on 16 vCPUs (AMD EPYC)."]}}